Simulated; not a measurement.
{"formula": "YMgGaS4", "space_group": "Imma", "property": "lattice thermal conductivity", "of": {"temperature_K": 300}, "method": {"name": "the phonons' Boltzmann equation with three-phonon, four-phonon and isotope scattering, and wave-like tunnelling between branches, on forces from r²SCAN", "program": "The DFT code, phono3py 4.13 and FourPhonon 1.3, with our own scripts for the force constants", "known_error": "In our test of r²SCAN near 300 K on 44 crystals that are bonded in three dimensions, it lay typically 13% above single crystals' measured values and 50% above polycrystals', and one in ten was off by a factor of 2."}, "notes": ["The crystal is taken as perfectly ordered, and any mixing of its elements on one kind of site, as in a solid solution, would usually lower the conductivity, and greatly if their masses differ widely.", "The conductivity is a mean over directions, for the perfect lattice as it is at 0 K, whether or not that survives to this temperature.", "The force constants were fitted to the forces in 100 randomly displaced supercells, with Born charges found by perturbation theory with r²SCAN.", "The strongest bonds set the cubic forces' share, which says little of a loosely held atom.", "The carriers' medians are weighted by the heat that each mode carries, and that of the free path needn't be the product of the other two. These medians follow whichever modes still carry the heat, so more scattering can raise them.", "Branches are counted from the lowest at each wavevector.", "The phonons' mesh has 490 wavevectors, and a listed mode's share of the heat is that of all its equivalent wavevectors together. The modes nearest Γ also stand for the longer waves that the mesh misses, so their shares, and those of the lowest frequencies, depend on the mesh.", "Tunnelling between branches is in the conductivity, and is left out of the shares of the heat and of the medians.", "An element's sites are numbered in the order in which the structure lists them.", "Wavevectors q are in the reciprocal axes of the conventional cell."], "structure": {"cell": {"a": 7.557, "b": 7.541, "c": 10.639}, "sites": [["Y", "4c", 0.25, 0.25, 0.25], ["Mg", "4a", 0, 0, 0], ["Ga", "4e", 0, 0.25, 0.6199], ["S", "8h", 0, 0.0055, 0.7533], ["S", "8i", 0.2413, 0.25, 0.9958]], "relaxed_in": "r²SCAN", "starting_structure": "a calculated one from the Alexandria database"}, "values": {"conductivity_W_per_m_K": 5.9, "conductivity_by_axis_W_per_m_K": {"a": 6.0, "b": 6.4, "c": 5.3}, "isotopically_pure_conductivity_W_per_m_K": 6.0, "conductivity_in_100_nm_grains_W_per_m_K": 3.2, "conductivity_by_axis_within_one_100_nm_grain_W_per_m_K": {"a": 3.5, "b": 3.3, "c": 2.8}, "frequency_below_which_heat_is_carried_in_100_nm_grains_cm-1": {"50%": 64, "90%": 171}, "percent_of_heat_by_the_lowest_three_branches_in_100_nm_grains": 63, "lattice_thermal_diffusivity_mm2_per_s": 3.4, "isochoric_heat_capacity_MJ_per_m3_K": 1.74, "heat_carriers": {"median_free_path_nm": 83, "median_speed_km_per_s": 3.0, "median_lifetime_ps": 25, "percent_of_heat_capacity_that_carries_half_the_heat": 0.48}, "frequency_below_which_heat_is_carried_cm-1": {"50%": 49, "90%": 126}, "percent_of_heat_by_frequency_cm-1": {"0 to 40": 39, "40 to 60": 26, "60 to 80": 14, "80 to 100": 6, "100 to 120": 4, "120 to 140": 3, "140 to 160": 2, "160 to 180": 1, "over 180": 5}, "percent_of_heat_by_branch": {"1": 22, "2": 35, "3": 22, "4": 2, "5": 4, "6": 1, "7 to 42": 14}, "modes_that_carry_the_most_heat": [{"branch": 3, "at": "q = (0, 1/7, 0)", "equivalent_wavevectors": 2, "frequency_cm-1": 38, "speed_km_per_s": 5.9, "lifetime_ps": 73, "percent_of_heat": 4.7}, {"branch": 2, "at": "q = (1/7, 1/7, 0)", "equivalent_wavevectors": 4, "frequency_cm-1": 31, "speed_km_per_s": 3.3, "lifetime_ps": 110, "percent_of_heat": 3.6}, {"branch": 2, "at": "q = (1/7, 1/7, 1/5)", "equivalent_wavevectors": 8, "frequency_cm-1": 38, "speed_km_per_s": 3.3, "lifetime_ps": 58, "percent_of_heat": 3.4}, {"branch": 2, "at": "q = (0, 1/7, 0)", "equivalent_wavevectors": 2, "frequency_cm-1": 22, "speed_km_per_s": 3.4, "lifetime_ps": 160, "percent_of_heat": 3.4}, {"branch": 2, "at": "q = (0, 0, 1/5)", "equivalent_wavevectors": 2, "frequency_cm-1": 21, "speed_km_per_s": 3.3, "lifetime_ps": 170, "percent_of_heat": 3.4}, {"branch": 3, "at": "q = (0, 1/7, 1/5)", "equivalent_wavevectors": 4, "frequency_cm-1": 55, "speed_km_per_s": 5.9, "lifetime_ps": 28, "percent_of_heat": 3.0}, {"branch": 3, "at": "q = (1/7, 0, 1/5)", "equivalent_wavevectors": 4, "frequency_cm-1": 54, "speed_km_per_s": 5.8, "lifetime_ps": 28, "percent_of_heat": 2.9}, {"branch": 3, "at": "q = (1/7, 0, 0)", "equivalent_wavevectors": 2, "frequency_cm-1": 39, "speed_km_per_s": 6.0, "lifetime_ps": 43, "percent_of_heat": 2.9}], "heat_capacity_weighted_anharmonic_linewidth_percent_of_frequency": 2.0, "cubic_forces_at_classical_thermal_displacements_percent_of_harmonic": 20, "four_phonon_percent_of_heat_carrying_phonons_scattering": 7, "tunnelling_percent_of_conductivity": 5}, "ground_state": {"method": "r²SCAN", "program": "dft", "energy_above_hull_meV_per_atom": 70, "magnetic_order": "none"}, "notes_on_the_results": {"notes": ["The conductivity would be 7% higher without four-phonon scattering, and unchanged in the relaxation-time approximation.", "Our own correction for the longest sound waves, which phono3py's mesh samples poorly, gives 17% of the conductivity.", "The grains' walls are taken to scatter every phonon. The conductivity in grains includes 0.29 W/(m K) of tunnelling, which was calculated again with the walls' scattering added to the modes' widths. The values by axis within one grain include tunnelling.", "Tunnelling isn't calculated again for the mean values without four-phonon scattering and with one isotope of each element, but is held at 0.29 W/(m K).", "By the fitted force constants, the lowest optical mode at Γ is 72 cm⁻¹, with 67% of its kinetic energy on Y and 23% on S (22% on S2); and the lowest mode of the waves that double the cell, at q = (0, 1/2, 1/2), is 58 cm⁻¹, with 64% of its kinetic energy on Y and 29% on S (24% on S1). A mode can be low because its atoms are heavy, so these shares needn't show which atom is held most loosely.", "A separate calculation of its harmonic spectrum, by frozen waves, found no imaginary mode at its own wavevectors.", "The remaining notes are on the crystal's structure and ground state.", "At its size, the gap in r²SCAN is typically 20 to 40% too narrow, by our tests, and can be under half the real one."]}, "run_times": {"this_property": ["Drawing of randomly displaced supercells: 1 s on 4 vCPUs (AMD EPYC).", "r²SCAN single point, 104 runs: from 4 s (42 atoms, 9 k-points) to 43 s (70 atoms, 6 k-points) on 16 vCPUs, summing to 25 min.", "r²SCAN DFPT permittivity and Born charges with their ground state (14 atoms, 4×4×4 k-mesh, 6×6×6 k-mesh for the density and further k-points of its own for the field's response): 87 s on 16 vCPUs (Intel Xeon).", "phono3py and FourPhonon, phonon Boltzmann transport with three-phonon scattering and randomly sampled four-phonon processes, after a fit of force constants to given forces (14 atoms, 490 three-phonon q-points): 3.1 min on 16 vCPUs (AMD EPYC).", "Together these used 7.8 vCPU-hours."]}}